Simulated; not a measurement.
{"formula": "BiMn(BO3)2", "space_group": "P-1", "property": "band gap", "method": {"name": "HSE06, without phonons or spin–orbit coupling, but for the values that name the coupling", "program": "dft", "known_error": "In our tests on 44 magnetic insulators of 3d metals, HSE06 missed the measured gap, mostly an edge of absorption, by 0.7 eV on average, and was usually too wide."}, "notes": ["Whether the gap is direct is judged in the zone of the magnetic cell, which is twice as large as the crystal's primitive cell and folds its bands.", "That is with the moments along c, and is only an estimate, since a magnet's band edges may be other states in the two methods.", "The remaining notes are on the crystal's structure and ground state.", "r²SCAN+U can choose the wrong magnetic order, or give one to a crystal that really has none.", "With a U, an order of the d orbitals can distort a crystal far more than it really does."], "structure": {"cell": {"a": 4.756, "b": 4.885, "c": 5.881, "alpha": 90.99, "beta": 111.99, "gamma": 117.88}, "sites": [["Bi", "1a", 0, 0, 0], ["Mn", "1g", 0, 0.5, 0.5], ["B", "2i", 0.4861, 0.2521, 0.7189], ["O", "2i", 0.2179, 0.4881, 0.2813], ["O", "2i", 0.22, 0.2963, 0.7231], ["O", "2i", 0.4629, 0.9671, 0.7385]], "relaxed_in": "r²SCAN+U (U = 1.7 eV on Mn)", "starting_structure": "a calculated one from the Alexandria database"}, "values": {"band_gap_eV": 2.36, "gap_type": "indirect", "least_direct_gap_eV": 2.61, "band_gap_with_spin_orbit_eV": 2.31, "sizes_of_the_largest_moments_within_atomic_spheres_μB": {"Mn": 3.39}}, "ground_state": {"method": "r²SCAN+U", "program": "dft", "energy_above_hull_meV_per_atom": 23, "band_gap_eV": 1.03, "band_gap_with_spin_orbit_eV": 0.98, "magnetic_order": "antiferromagnetic"}, "notes_on_the_results": {"notes": ["The gap with spin–orbit coupling is HSE06's, less the 0.05 eV that the coupling takes from the gap in r²SCAN+U on this structure.", "The remaining notes are on the crystal's structure and ground state.", "The crystal's relaxation began in space group R-3 with 10 atoms in the primitive cell, and didn't keep that symmetry."]}, "run_times": {"this_property": ["HSE06 single point with band energies (20 atoms, 45 k-points, bands at 8 k-points, spin-polarised): 38 s on 16 vCPUs (AMD EPYC)."]}}